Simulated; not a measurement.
{"formula": "Ag2ZrBr6", "space_group": "R-3", "property": "relaxed structure and formation energy", "method": {"name": "r²SCAN+rVV10", "program": "dft", "known_error": "On layered crystals in our tests, it missed measured formation enthalpies by 0.08 eV per atom and volumes by 1.9% on average. Its competing phases and elements may have used any of our builds. Put on one zero, their energies agreed within 0.13 meV per atom in nine of ten, but about one magnetic run in fifty ended in another state."}, "notes": ["A learned potential took the relaxation's first steps, and DFT finished it. No distortion of lower symmetry was looked for, except any that an order of spins or orbitals brings, so the crystal may be unstable against one.", "The hull is built from a list of measured and predicted phases of these elements, in the same method. Most of those were relaxed by a learned potential and then loosely by DFT, which in a few left the potential's cell as it was.", "In our tests the cohesive energies of 22 transition metals missed by 0.4 eV per atom on average, and a compound carries its elements' errors in proportion.", "Our list of phases has no other structure of this formula, so none was compared.", "r²SCAN+rVV10 puts Cu's and Ag's filled d levels too high, so such a compound's gap is typically 1 to 2 eV too narrow, and can close."], "structure": {"cell": {"a": 6.901, "c": 18.533}, "sites": [["Ag", "6c", 0, 0, 0.3193], ["Zr", "3a", 0, 0, 0], ["Br", "18f", 0.0181, 0.3177, 0.0845]], "relaxed_in": "r²SCAN+rVV10", "before_relaxation": {"source": "a calculated one, made by putting other elements into a structure from the Materials Project or the Crystallography Open Database and relaxing it with the learned potential PET-OMat", "space_group": "R-3", "cell": {"a": 7.084, "c": 20.285}, "sites": [["Ag", "6c", 0, 0, 0.332], ["Zr", "3a", 0, 0, 0], ["Br", "18f", 0.0018, 0.3054, 0.0767]]}}, "values": {"formation_energy_eV_per_atom": -1.066, "energy_above_hull_meV_per_atom": 6, "cohesive_energy_eV_per_atom": 3.42, "band_gap_eV": 2.06, "gap_is_direct": false, "least_direct_gap_eV": 2.15, "density_g_per_cm3": 5.13, "volume_Å3_per_atom": 28.31, "magnetic_order": "none", "dimensions_of_bonding": 2, "is_polar": false, "nearest_neighbours_Å": {"Zr–Br": 2.65, "Ag–Br": 2.8}, "neighbours": {"Ag": "6 Br (3 at 2.80 and 3 at 2.94 Å) [AgBr₆ octahedron, angles 83 to 100°]", "Zr": "6 Br at 2.65 Å [ZrBr₆ octahedron]", "Br": "1 Zr at 2.65 Å and 2 Ag at 2.80 and 2.94 Å"}, "shortest_distances_of_other_pairs_Å": {"Ag–Zr": 3.99}, "lowest_mixture_of_other_formulas": [{"formula": "ZrBr4", "space_group": "P2/c", "share_of_atoms": 0.556, "formation_energy_eV_per_atom": -1.582, "structure_is_by_analogy": true}, {"formula": "AgBr", "space_group": "Fm-3m", "share_of_atoms": 0.444, "formation_energy_eV_per_atom": -0.436, "structure_is_from": "the Materials Project"}], "energy_above_that_mixture_meV_per_atom": 6}, "notes_on_the_results": {"notes": ["Through its 6 Br, Ag shares edges with 3 Ag and 3 Zr. Through its 6 Br, Zr shares edges with 6 Ag.", "The strongest bonds, judged by their lengths, form layers, and the shortest contact between those is Br–Br at 3.82 Å.", "The formation energy is relative to fcc Ag, ω-Zr (lower in r²SCAN+rVV10 than its usual form) and solid Br₂.", "No moments survive from a start with parallel spins.", "The band gap is indirect, from a point near k = (0.17, 0.11, 0.56) to the zone-boundary point k = (0.5, 0, 0.5). The least direct gap lies at a point near k = (0.06, 0, 0.67). Here k is in the reciprocal axes of the conventional cell."]}, "run_times": {"relaxation_and_ground_state": ["r²SCAN+rVV10 single point (9 atoms, 50 k-points, spin-polarised): 9 s on 4 vCPUs (AMD EPYC).", "r²SCAN+rVV10 relaxation, 2 runs (9 atoms): 7 s (196 k-points, 2 steps) and 8 s (50 k-points, 8 steps) on 16 vCPUs (AMD EPYC).", "r²SCAN+rVV10 single point with band energies, 5 runs (9 atoms, 50 k-points): from 7 s (bands at 7 k-points) to 11 s (bands at 43 k-points) on 4 vCPUs (AMD EPYC), summing to 42 s.", "Together these used 7.4 vCPU-minutes."]}}